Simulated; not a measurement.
{"subject": "Diffusion of Sn along the coherent interface of Cu(111) with two sheets of h-BN", "series": ["Solutes and the host's own atoms diffusing along the coherent interface of Cu(111) with two sheets of h-BN, in which the moving element changes", "Diffusion of Sn along interfaces of Cu (fcc), in which the liner or cap changes"], "method": "Plane-wave PAW r²SCAN+rVV10, at a cutoff of 510 eV, with no spin–orbit coupling, zero-point energy, tunnelling or entropy. The periodic cell has 132 sites and one defect, 8.7 Å from its images. Its size is fixed, as are the atoms at its second interface, 15.4 Å away through the Cu and 6.4 Å on the other side. The sheets were kept from sliding as a whole. The perfect crystal's cell has 108 sites, and meshes that are about as dense. A learned potential proposed the defect's forms and the hops between them, some of several atoms at once, from 4.5 Å into the Cu, where heights are negative, to 1.0 Å beyond the interface. The guest wasn't tried on the sites of the BN or inside that, where it may lie lower. An optimiser of ours then relaxed on r²SCAN+rVV10's forces the forms that might be lowest, and the forms and saddles of the lowest routes, aiming at 0.03 eV/Å, on 6 k-points and with a Gaussian smearing of 0.25 eV. Those runs had no spin. Hops in which atoms pass from site to site in a ring round the cell were left out. Each relaxed hop was traced from end to end, in steps that move no atom by more than about 1 Å, so a short one may have no points but its ends and its top. No frequencies were calculated. Each energy is a single point on 37 k-points, with a search for lower electronic states, extrapolated from a smearing of 0.15 eV. There the program solves a few k-points and interpolates to the rest, and the search's trials take a coarser mesh. The other methods are such single points on r²SCAN+rVV10's deciding structures, on 37 k-points, scaled to their own volume of Cu: rev-vdW-DF2 (480 eV, lengths × 1.0138) and RPBE+D4 (480 eV, lengths × 0.998). Lengths, charges and moments are r²SCAN+rVV10's. A route is a chain of hops that carries Sn on without end, at least partly along the named direction, and its migration barrier is its highest point over that defect's lowest form. A guest and its vacancy or extra atom travel together, within about half the cell's width, so routes on which they part are left out. Each activation energy counts from the lowest state in its own cell, so where the interface binds the mover it can have a higher one than the crystal and still carry more. An activation energy adds the cost of forming that defect from the lowest state of Sn in the same cell, with the host's atoms taken from or given to the perfect crystal.", "known_errors": "In random cases without a gap, a second search, twice as hard and on another potential, changed the easiest direction's value by 0.03 eV on average (2% of the mean value), and by over 0.1 eV in 4 of 32, and the other direction's by 0.02 eV on average (1% of the mean value), and by over 0.1 eV in 3 of 32. In tests, mostly of metals' grain boundaries, a new search in a cell of about twice the area changed the easiest direction's value by 0.15 eV on average (8% of the mean value), and by over 0.1 eV in 7 of 12, and the other direction's by 0.13 eV on average (6% of the mean value), and by over 0.1 eV in 3 of 11. One ordered boundary or interface at 0 K isn't a real one, which is more disordered and has many routes.", "lab_check": "This sort missed its lab check, of activation energies along wires' interfaces. Differences between liners or caps were off by 0.39 eV, or 128% of their measured size. Real liners and caps are often amorphous, and ours are crystals.", "clean_interface": {"method": "r²SCAN+rVV10", "surface_cells_of_wire_and_partner": [1, 1], "angle_between_their_shortest_lattice_vectors_deg": 0.0, "wire_strain_percent": 0, "partner_principal_strains_percent": [0.7, 0.7], "wire_thickness_A": 15.4, "partner_thickness_A": 6.4, "wire_atoms_in_a_full_layer": 12, "wire_atoms_added_at_the_interface": 0, "wires_outer_layers": [{"atoms": 12, "spacing_from_the_partners_first_layer_A": 3.12}], "pairs_across_the_interface": {"Cu-B": {"shortest_A": 3.44}, "Cu-N": {"shortest_A": 3.13}}, "work_of_separation_J_m2": 0.53, "work_of_parting_one_layer_within_the_wire_J_m2": 3.28, "found_by": "learned potentials' searches over translations and the number of the wire's atoms, with the lowest forms relaxed in r²SCAN+rVV10. The orientation and termination were chosen, and the interface was kept sharp."}, "in_the_perfect_crystal": [{"defect": "Sn on a site", "searched": {"PET-MAD": {"starts": 5, "forms": 1}, "r²SCAN+rVV10": {"forms": 1}}, "forms": [{"form": "A", "Sn": {"neighbours_A": {"Cu": [2.6, 2.6, 2.6, 2.6, 2.6, 2.6, 2.6, 2.6, 2.6, 2.61, 2.61, 2.61]}, "next_atom_beyond_those_A": 3.57, "Voronoi_volume_A3": 12.5, "from_the_nearest_Cu_site_A": 0.0, "Bader_charge_e": 0.37}, "over_the_lowest_form_eV": {"r²SCAN+rVV10": 0.0}}], "lowest_form_over_the_lowest_state_of_Sn_here_eV": {"r²SCAN+rVV10": 0.0, "rev-vdW-DF2": 0.0, "RPBE+D4": 0.0}}, {"defect": "Sn in place of Cu, with one Cu vacancy", "searched": {"PET-MAD": {"starts": 20, "forms": 6, "paths": 10}, "r²SCAN+rVV10": {"forms": 2, "paths": 2, "further_tops_looked_at": 1}}, "forms": [{"form": "A", "Sn": {"neighbours_A": {"Cu": [2.55, 2.55, 2.55, 2.55, 2.59, 2.6, 2.67, 2.67, 2.67, 2.67, 2.73]}, "next_atom_beyond_those_A": 3.39, "Voronoi_volume_A3": 13.8, "from_the_nearest_Cu_site_A": 0.2, "Bader_charge_e": 0.37}, "emptiest_Cu_site_before_it_was_emptied": {"neighbours_A": {"Cu": [2.52, 2.52, 2.52, 2.52, 2.52, 2.52, 2.52, 2.52, 2.52, 2.52, 2.52, 2.52]}, "next_atom_beyond_those_A": 3.56, "Voronoi_volume_A3": 11.3}, "nearest_atom_to_that_site_now_A": 2.31, "Sn_to_that_A": 2.31, "over_the_lowest_form_eV": {"r²SCAN+rVV10": 0.0}}, {"form": "B", "Sn": {"neighbours_A": {"Cu": [2.59, 2.6, 2.6, 2.6, 2.6, 2.6, 2.6, 2.61, 2.61, 2.61, 2.62, 2.62]}, "next_atom_beyond_those_A": 3.56, "Voronoi_volume_A3": 12.5, "from_the_nearest_Cu_site_A": 0.02, "Bader_charge_e": 0.37}, "emptiest_Cu_site_before_it_was_emptied": {"neighbours_A": {"Cu": [2.52, 2.52, 2.52, 2.52, 2.52, 2.52, 2.52, 2.52, 2.52, 2.52, 2.52, 2.52]}, "next_atom_beyond_those_A": 3.56, "Voronoi_volume_A3": 11.3}, "nearest_atom_to_that_site_now_A": 2.42, "Sn_to_that_A": 4.34, "over_the_lowest_form_eV": {"r²SCAN+rVV10": 0.34}}], "lowest_form_over_the_lowest_state_of_Sn_here_eV": {"r²SCAN+rVV10": 0.91, "rev-vdW-DF2": 0.8, "RPBE+D4": 1.34}, "main_hops": [{"hop": 1, "between_forms": ["A", "A"], "atoms_that_move_A": [["Sn", 2.11]], "Sn_at_the_top": {"neighbours_A": {"Cu": [2.44, 2.44, 2.44, 2.44, 2.77, 2.78, 2.78, 2.78]}, "next_atom_beyond_those_A": 3.31, "Voronoi_volume_A3": 15.3, "Bader_charge_e": 0.44}, "top_over_its_two_ends_eV": {"r²SCAN+rVV10": [0.51, 0.51]}, "top_over_the_lowest_form_eV": {"r²SCAN+rVV10": 0.51}}, {"hop": 2, "between_forms": ["A", "B"], "atoms_that_move_A": [["Cu", 2.41]], "Cu_at_the_top": {"neighbours_A": {"Cu": [2.32, 2.33, 2.34, 2.34]}, "next_atom_beyond_those_A": 2.71, "Voronoi_volume_A3": 14.3, "Bader_charge_e": 0.07}, "top_over_its_two_ends_eV": {"r²SCAN+rVV10": [0.88, 0.54]}, "top_over_the_lowest_form_eV": {"r²SCAN+rVV10": 0.88}}], "lowest_route_in_any_direction": {"hops_in_a_repeat": 7, "repeat_A": 2.52, "highest_hop": 2, "migration_barrier_eV": {"r²SCAN+rVV10": 0.88, "rev-vdW-DF2": 0.77, "RPBE+D4": 0.88}}}, {"defect": "Sn as an interstitial, or on a site beside an interstitial Cu atom", "not_calculated": "The learned potential put this defect's forms, and any routes that it found, over 1 eV above another's."}], "at_the_interface": [{"defect": "Sn on a site", "searched": {"PET-MAD": {"starts": 10, "forms": 2}, "r²SCAN+rVV10": {"forms": 1}}, "forms": [{"form": "A", "Sn": {"height_A": -1.27, "neighbours_A": {"Cu": [2.6, 2.6, 2.6, 2.6, 2.6, 2.6, 2.79, 2.79, 2.79], "N": [3.02], "B": [3.31, 3.32, 3.32]}, "next_atom_beyond_those_A": 3.73, "Voronoi_volume_A3": 15.8, "from_the_nearest_Cu_site_A": 0.29, "Bader_charge_e": 0.27}, "over_the_lowest_form_eV": {"r²SCAN+rVV10": 0.0}}], "lowest_form_over_the_lowest_state_of_Sn_here_eV": {"r²SCAN+rVV10": 0.0, "rev-vdW-DF2": 0.0, "RPBE+D4": 0.0}}, {"defect": "Sn in place of Cu, with one Cu vacancy", "searched": {"PET-MAD": {"starts": 58, "forms": 26, "paths": 83}, "r²SCAN+rVV10": {"forms": 5, "paths": 6, "further_tops_looked_at": 11}}, "forms": [{"form": "A", "Sn": {"height_A": -1.34, "neighbours_A": {"Cu": [2.56, 2.56, 2.63, 2.64, 2.67, 2.67, 2.73, 2.79]}, "next_atom_beyond_those_A": 3.08, "Voronoi_volume_A3": 17.6, "from_the_nearest_Cu_site_A": 0.26, "Bader_charge_e": 0.26}, "emptiest_Cu_site_before_it_was_emptied": {"height_A": -1.56, "neighbours_A": {"Cu": [2.5, 2.5, 2.5, 2.52, 2.52, 2.52, 2.52, 2.52, 2.52]}, "next_atom_beyond_those_A": 3.13, "Voronoi_volume_A3": 13.8}, "nearest_atom_to_that_site_now_A": 2.4, "Sn_to_that_A": 2.4, "over_the_lowest_form_eV": {"r²SCAN+rVV10": 0.0}}, {"form": "B", "Sn": {"height_A": -1.33, "neighbours_A": {"Cu": [2.56, 2.56, 2.63, 2.64, 2.67, 2.68, 2.73, 2.79]}, "next_atom_beyond_those_A": 3.08, "Voronoi_volume_A3": 17.6, "from_the_nearest_Cu_site_A": 0.26, "Bader_charge_e": 0.26}, "emptiest_Cu_site_before_it_was_emptied": {"height_A": -1.56, "neighbours_A": {"Cu": [2.5, 2.5, 2.5, 2.52, 2.52, 2.52, 2.52, 2.52, 2.52]}, "next_atom_beyond_those_A": 3.13, "Voronoi_volume_A3": 13.8}, "nearest_atom_to_that_site_now_A": 2.39, "Sn_to_that_A": 2.39, "over_the_lowest_form_eV": {"r²SCAN+rVV10": 0.0}}, {"form": "C", "Sn": {"height_A": -1.39, "neighbours_A": {"Cu": [2.56, 2.56, 2.59, 2.59, 2.6, 2.61, 2.7, 2.7]}, "next_atom_beyond_those_A": 3.09, "Voronoi_volume_A3": 16.2, "from_the_nearest_Cu_site_A": 0.17, "Bader_charge_e": 0.25}, "emptiest_Cu_site_before_it_was_emptied": {"height_A": -3.59, "neighbours_A": {"Cu": [2.5, 2.5, 2.5, 2.51, 2.51, 2.51, 2.52, 2.52, 2.52, 2.52, 2.52, 2.52]}, "next_atom_beyond_those_A": 3.55, "Voronoi_volume_A3": 11.2}, "nearest_atom_to_that_site_now_A": 2.47, "Sn_to_that_A": 2.62, "over_the_lowest_form_eV": {"r²SCAN+rVV10": 0.22}}], "lowest_form_over_the_lowest_state_of_Sn_here_eV": {"r²SCAN+rVV10": 0.79, "rev-vdW-DF2": 0.67, "RPBE+D4": 0.97}, "main_hops": [{"hop": 1, "between_forms": ["B", "B"], "atoms_that_move_A": [["Sn", 2.25]], "Sn_at_the_top": {"height_A": -1.33, "neighbours_A": {"Cu": [2.41, 2.44, 2.56]}, "next_atom_beyond_those_A": 2.9, "Voronoi_volume_A3": 19.7, "Bader_charge_e": 0.35}, "top_over_its_two_ends_eV": {"r²SCAN+rVV10": [0.61, 0.61]}, "top_over_the_lowest_form_eV": {"r²SCAN+rVV10": 0.61}}, {"hop": 2, "between_forms": ["A", "C"], "atoms_that_move_A": [["Cu", 2.52]], "Cu_at_the_top": {"height_A": -2.58, "neighbours_A": {"Cu": [2.31, 2.35, 2.37, 2.64, 2.65, 2.8, 2.83], "Sn": [2.5]}, "next_atom_beyond_those_A": 3.21, "Voronoi_volume_A3": 15.4, "Bader_charge_e": 0.01}, "top_over_its_two_ends_eV": {"r²SCAN+rVV10": [0.84, 0.62]}, "top_over_the_lowest_form_eV": {"r²SCAN+rVV10": 0.84}}, {"hop": 3, "between_forms": ["B", "C"], "atoms_that_move_A": [["Cu", 2.53]], "Cu_at_the_top": {"height_A": -2.58, "neighbours_A": {"Cu": [2.31, 2.35, 2.37, 2.64, 2.65, 2.8, 2.83], "Sn": [2.5]}, "next_atom_beyond_those_A": 3.21, "Voronoi_volume_A3": 15.4, "Bader_charge_e": 0.01}, "top_over_its_two_ends_eV": {"r²SCAN+rVV10": [0.84, 0.62]}, "top_over_the_lowest_form_eV": {"r²SCAN+rVV10": 0.84}}], "lowest_route_along_[-101]": {"hops_in_a_repeat": 6, "repeat_A": {"[-101]": 2.52, "[1-21]": 0.0}, "highest_hop": 3, "migration_barrier_eV": {"r²SCAN+rVV10": 0.84, "rev-vdW-DF2": 0.75, "RPBE+D4": 0.97}}, "lowest_route_along_[1-21]": {"hops_in_a_repeat": 6, "repeat_A": {"[-101]": 1.26, "[1-21]": 2.18}, "highest_hop": 3, "migration_barrier_eV": {"r²SCAN+rVV10": 0.84, "rev-vdW-DF2": 0.75, "RPBE+D4": 0.97}}}, {"defect": "Sn as an interstitial, or on a site beside an interstitial Cu atom", "not_calculated": "The learned potential put this defect's forms, and any routes that it found, over 1 eV above another's."}], "result": {"in the perfect crystal": {"carried_in_r²SCAN+rVV10_by": "Sn in place of Cu, with one Cu vacancy", "activation_energy_eV": {"r²SCAN+rVV10": 1.79, "rev-vdW-DF2": 1.57, "RPBE+D4": 2.22}}, "along [-101]": {"carried_in_r²SCAN+rVV10_by": "Sn in place of Cu, with one Cu vacancy", "activation_energy_eV": {"r²SCAN+rVV10": 1.63, "rev-vdW-DF2": 1.42, "RPBE+D4": 1.94}}, "along [1-21]": {"carried_in_r²SCAN+rVV10_by": "Sn in place of Cu, with one Cu vacancy", "activation_energy_eV": {"r²SCAN+rVV10": 1.63, "rev-vdW-DF2": 1.42, "RPBE+D4": 1.94}}, "segregation_energy_eV_negative_if_bound": {"r²SCAN+rVV10": -1.11, "rev-vdW-DF2": -1.0, "RPBE+D4": -1.12}, "easiest_top_over_the_lowest_state_in_the_perfect_crystal_eV": {"r²SCAN+rVV10": 0.52, "rev-vdW-DF2": 0.42, "RPBE+D4": 0.81}, "easiest_direction_less_the_perfect_crystal_eV": {"r²SCAN+rVV10": -0.16, "rev-vdW-DF2": -0.15, "RPBE+D4": -0.28}, "agreement": "The methods agree on the sign. In r²SCAN+rVV10, rev-vdW-DF2 and RPBE+D4 the activation energy is lower along the interface. They span 0.13 eV, or 46% of the largest.", "with_the_segregation_energy_counted": {"about": "That difference plus the segregation energy is the change in the activation energy of the flux of Sn, while it's dilute and in equilibrium with the perfect crystal. A strongly bound one soon fills its sites, and then gains less.", "easiest_direction_less_the_perfect_crystal_eV": {"r²SCAN+rVV10": -1.27, "rev-vdW-DF2": -1.15, "RPBE+D4": -1.4}, "agreement": "The methods agree on the sign. In r²SCAN+rVV10, rev-vdW-DF2 and RPBE+D4 that flux has a lower activation energy along the interface. They span 0.25 eV, or 18% of the largest."}, "log10_rates": {"about": "The common logarithm of (kT/h) exp(−E/kT), per second, with that activation energy as E. The prefactor is assumed, and entropies and correlation are left out, so it may be off by a few powers of ten.", "at_100_C": {"easiest direction": {"r²SCAN+rVV10": -9.1, "rev-vdW-DF2": -6.3, "RPBE+D4": -13.3, "spread": 7.0}, "perfect crystal": {"r²SCAN+rVV10": -11.3, "rev-vdW-DF2": -8.3, "RPBE+D4": -17.1, "spread": 8.8}}, "at_400_C": {"easiest direction": {"r²SCAN+rVV10": 0.9, "rev-vdW-DF2": 2.5, "RPBE+D4": -1.4, "spread": 3.9}, "perfect crystal": {"r²SCAN+rVV10": -0.3, "rev-vdW-DF2": 1.4, "RPBE+D4": -3.5, "spread": 4.9}}}}, "structures": {"of": "Sn in place of Cu, with one Cu vacancy, at the interface, relaxed in r²SCAN+rVV10", "cell_A": [[7.5523, 4.3603, 0.0], [-7.5523, 4.3603, 0.0], [-1.2587, 0.7267, 21.7757]], "interface_at_z_A": 10.89, "symbols": "B N B N B N B N B N B N B N B N B N B N B N B N Cu Cu Cu Cu Cu Cu Cu Cu Cu Cu Cu Cu B N B N B N B N B N B N B N B N B N B N B N B N Cu Cu Cu Cu Cu Cu Cu Cu Cu Cu Cu Cu Cu Cu Cu Cu Cu Cu Cu Cu Cu Cu Cu Cu Cu Cu Cu Cu Cu Cu Cu Cu Cu Cu Cu Cu Cu Cu Cu Cu Cu Cu Cu Cu Cu Cu Cu Cu Cu Cu Cu Cu Cu Cu Cu Cu Cu Cu Cu Cu Cu Cu Cu Cu Cu Cu Cu Cu Cu Cu Sn", "lowest_form_A": [[-5.01, 4.34, 15.72], [-2.49, 2.89, 15.72], [-6.27, 6.52, 15.72], [-3.75, 5.07, 15.72], [-1.23, 2.16, 15.72], [1.28, 0.71, 15.72], [-2.49, 4.34, 15.72], [0.03, 2.89, 15.72], [-3.75, 6.52, 15.72], [-1.23, 5.07, 15.72], [0.03, 4.34, 15.72], [2.54, 2.89, 15.72], [-1.23, 6.52, 15.72], [1.28, 5.07, 15.72], [-2.49, 8.7, 15.72], [0.03, 7.25, 15.72], [2.54, 4.34, 15.72], [5.06, 2.89, 15.72], [1.28, 6.52, 15.72], [3.8, 5.07, 15.72], [0.03, 8.7, 15.72], [2.54, 7.25, 15.72], [3.8, 6.52, 15.72], [6.32, 5.07, 15.72], [-2.49, 2.89, 18.84], [-3.75, 5.07, 18.84], [1.28, 0.71, 18.84], [0.03, 2.89, 18.84], [-1.23, 5.07, 18.84], [2.54, 2.89, 18.84], [1.28, 5.07, 18.84], [0.03, 7.25, 18.84], [5.06, 2.89, 18.84], [3.8, 5.07, 18.84], [2.54, 7.25, 18.84], [6.32, 5.07, 18.84], [-2.49, 2.9, 12.52], [-5.0, 4.35, 12.63], [-3.74, 5.08, 12.58], [-6.26, 6.53, 12.54], [1.29, 0.71, 12.58], [-1.23, 2.17, 12.5], [0.03, 2.89, 12.5], [-2.49, 4.35, 12.54], [-1.23, 5.07, 12.5], [-3.74, 6.53, 12.55], [2.55, 2.89, 12.53], [0.03, 4.35, 12.49], [1.29, 5.07, 12.5], [-1.23, 6.53, 12.5], [0.03, 7.25, 12.52], [-2.49, 8.71, 12.51], [5.07, 2.89, 12.51], [2.55, 4.35, 12.52], [3.81, 5.07, 12.51], [1.29, 6.53, 12.54], [2.55, 7.25, 12.58], [0.03, 8.71, 12.54], [6.32, 5.07, 12.51], [3.81, 6.53, 12.55], [-5.01, 4.34, 20.86], [-2.49, 2.89, 1.13], [-5.01, 4.34, 3.17], [-3.74, 3.62, 5.22], [-2.5, 2.92, 7.32], [-6.26, 6.52, 20.86], [-3.75, 5.07, 1.13], [-6.27, 6.53, 3.17], [-5.0, 5.8, 5.21], [-3.72, 5.08, 7.26], [-6.29, 6.56, 9.32], [-1.23, 2.16, 20.86], [1.28, 0.71, 1.13], [-1.24, 2.17, 3.19], [0.03, 1.44, 5.23], [1.29, 0.71, 7.24], [-1.23, 2.16, 9.31], [-2.49, 4.34, 20.86], [0.02, 2.9, 1.13], [-2.49, 4.35, 3.18], [-1.23, 3.62, 5.26], [0.02, 2.9, 7.29], [-3.75, 6.52, 20.86], [-1.23, 5.08, 1.14], [-3.74, 6.53, 3.18], [-2.48, 5.8, 5.23], [-1.25, 5.07, 7.32], [-3.71, 6.61, 9.29], [0.03, 4.34, 20.86], [2.54, 2.89, 1.13], [0.02, 4.35, 3.19], [1.29, 3.61, 5.24], [2.55, 2.89, 7.26], [0.03, 4.35, 9.31], [-1.23, 6.52, 20.86], [1.28, 5.07, 1.13], [-1.23, 6.53, 3.19], [0.03, 5.8, 5.24], [1.28, 5.07, 7.28], [-1.22, 6.54, 9.3], [-2.49, 8.71, 20.86], [0.03, 7.25, 1.13], [-2.49, 8.71, 3.19], [-1.22, 7.99, 5.24], [0.04, 7.26, 7.28], [-2.48, 8.71, 9.32], [2.55, 4.34, 20.86], [5.06, 2.9, 1.13], [2.54, 4.34, 3.18], [3.81, 3.62, 5.23], [5.08, 2.89, 7.27], [2.54, 4.34, 9.32], [1.29, 6.52, 20.86], [3.8, 5.07, 1.13], [1.28, 6.52, 3.18], [2.54, 5.79, 5.22], [3.8, 5.06, 7.27], [1.26, 6.49, 9.33], [0.03, 8.7, 20.86], [2.54, 7.25, 1.13], [0.03, 8.71, 3.17], [1.29, 7.97, 5.21], [2.56, 7.24, 7.24], [0.01, 8.71, 9.32], [3.8, 6.52, 20.86], [6.32, 5.08, 1.13], [3.8, 6.52, 3.18], [5.06, 5.81, 5.24], [6.32, 5.09, 7.28], [3.82, 6.43, 9.31], [-4.88, 4.34, 9.55]], "top_of_the_easiest_route_A": [[-5.01, 4.34, 15.72], [-2.49, 2.89, 15.72], [-6.27, 6.52, 15.72], [-3.75, 5.07, 15.72], [-1.23, 2.16, 15.72], [1.28, 0.71, 15.72], [-2.49, 4.34, 15.72], [0.03, 2.89, 15.72], [-3.75, 6.52, 15.72], [-1.23, 5.07, 15.72], [0.03, 4.34, 15.72], [2.54, 2.89, 15.72], [-1.23, 6.52, 15.72], [1.28, 5.07, 15.72], [-2.49, 8.7, 15.72], [0.03, 7.25, 15.72], [2.54, 4.34, 15.72], [5.06, 2.89, 15.72], [1.28, 6.52, 15.72], [3.8, 5.07, 15.72], [0.03, 8.7, 15.72], [2.54, 7.25, 15.72], [3.8, 6.52, 15.72], [6.32, 5.07, 15.72], [-2.49, 2.89, 18.84], [-3.75, 5.07, 18.84], [1.28, 0.71, 18.84], [0.03, 2.89, 18.84], [-1.23, 5.07, 18.84], [2.54, 2.89, 18.84], [1.28, 5.07, 18.84], [0.03, 7.25, 18.84], [5.06, 2.89, 18.84], [3.8, 5.07, 18.84], [2.54, 7.25, 18.84], [6.32, 5.07, 18.84], [-2.49, 2.89, 12.54], [-5.01, 4.34, 12.64], [-3.74, 5.08, 12.58], [-6.27, 6.52, 12.55], [1.28, 0.71, 12.6], [-1.23, 2.16, 12.52], [0.03, 2.89, 12.52], [-2.49, 4.34, 12.54], [-1.23, 5.07, 12.51], [-3.75, 6.52, 12.54], [2.55, 2.89, 12.53], [0.03, 4.34, 12.51], [1.29, 5.07, 12.52], [-1.23, 6.53, 12.51], [0.03, 7.25, 12.54], [-2.49, 8.7, 12.5], [5.06, 2.89, 12.51], [2.54, 4.34, 12.52], [3.8, 5.07, 12.52], [1.29, 6.52, 12.58], [2.54, 7.25, 12.61], [0.03, 8.71, 12.57], [6.32, 5.07, 12.52], [3.8, 6.52, 12.57], [-5.01, 4.35, 20.87], [-2.49, 2.91, 1.14], [-5.01, 4.37, 3.19], [-3.75, 3.67, 5.27], [-2.52, 2.93, 7.31], [-6.27, 6.53, 20.86], [-3.75, 5.09, 1.13], [-6.26, 6.55, 3.16], [-4.99, 5.83, 5.23], [-3.68, 5.79, 8.3], [-6.26, 6.5, 9.24], [-1.23, 2.17, 20.86], [1.29, 0.73, 1.12], [-1.23, 2.19, 3.18], [0.05, 1.47, 5.22], [1.37, 0.73, 7.25], [-1.21, 2.07, 9.32], [-2.49, 4.35, 20.86], [0.02, 2.91, 1.13], [-2.5, 4.37, 3.2], [-1.25, 3.65, 5.25], [0.01, 2.91, 7.26], [-2.4, 4.17, 9.46], [-3.75, 6.53, 20.86], [-1.24, 5.09, 1.13], [-3.75, 6.55, 3.17], [-2.51, 5.83, 5.25], [-1.33, 5.09, 7.3], [0.03, 4.35, 20.86], [2.54, 2.91, 1.12], [0.01, 4.37, 3.17], [1.27, 3.66, 5.19], [2.52, 2.98, 7.18], [0.02, 4.27, 9.3], [-1.23, 6.53, 20.86], [1.28, 5.09, 1.12], [-1.24, 6.55, 3.18], [-0.0, 5.82, 5.23], [1.24, 5.09, 7.25], [-1.31, 6.46, 9.26], [-2.49, 8.71, 20.86], [0.02, 7.27, 1.12], [-2.49, 8.74, 3.16], [-1.21, 8.03, 5.18], [0.03, 7.28, 7.25], [-2.52, 8.63, 9.25], [2.54, 4.35, 20.86], [5.06, 2.91, 1.13], [2.54, 4.38, 3.16], [3.8, 3.66, 5.18], [5.11, 3.01, 7.17], [2.53, 4.29, 9.25], [1.28, 6.53, 20.86], [3.8, 5.09, 1.12], [1.27, 6.54, 3.18], [2.53, 5.83, 5.22], [3.79, 5.11, 7.25], [1.21, 6.4, 9.31], [0.03, 8.71, 20.86], [2.54, 7.27, 1.14], [0.03, 8.73, 3.15], [1.29, 8.0, 5.21], [2.54, 7.26, 7.26], [-0.06, 8.63, 9.3], [3.8, 6.54, 20.86], [6.32, 5.09, 1.12], [3.8, 6.55, 3.18], [5.06, 5.84, 5.24], [6.36, 5.11, 7.25], [3.82, 6.39, 9.33], [-5.06, 4.22, 9.68]]}, "run_times": ["r²SCAN+rVV10 stresses of the perfect crystal, for its lattice, in the DFT code (1 atoms): 5 s on 16 vCPUs (AMD EPYC).", "search for forms and paths on the learned potential PET-MAD, 13 runs (107 to 132 atoms): 2 to 3,394 s each on 8 vCPUs (AMD EPYC, Intel Xeon).", "search for forms and paths on the learned potential PET-MAD, 2 runs (131 to 133 atoms): 709 to 2,145 s each on 16 vCPUs (AMD EPYC, Intel Xeon).", "force constants on the learned potential PET-MAD, from which DFT's optimiser starts, 5 runs (131 to 132 atoms): 61 to 176 s each on 8 vCPUs (AMD EPYC).", "r²SCAN+rVV10 relaxations of forms, paths and saddles in the DFT code, 7 runs (131 to 132 atoms): 14 to 87 s each on one H100.", "r²SCAN+rVV10 single point, with a search for lower electronic states, in the DFT code, 12 runs (107 to 132 atoms): 35 to 45 s each on one H100.", "rev-vdW-DF2 stresses of the perfect crystal, for its lattice, in the DFT code (1 atoms): 6 s on 16 vCPUs (AMD EPYC).", "rev-vdW-DF2 single point, with a search for lower electronic states, in the DFT code, 8 runs (107 to 132 atoms): 23 to 31 s each on one H100.", "RPBE+D4 stresses of the perfect crystal, for its lattice, in the DFT code (1 atoms): 6 s on 16 vCPUs (AMD EPYC).", "RPBE+D4 single point, with a search for lower electronic states, in the DFT code, 8 runs (107 to 132 atoms): 21 to 32 s each on one H100.", "r²SCAN+rVV10 single point, with a search for lower electronic states, in the DFT code, 2 runs (108 to 132 atoms): 32 to 35 s each on one H200.", "rev-vdW-DF2 single point, with a search for lower electronic states, in the DFT code, 2 runs (108 to 132 atoms): 24 s each on one H200.", "RPBE+D4 single point, with a search for lower electronic states, in the DFT code, 2 runs (108 to 132 atoms): 24 to 27 s each on one H200.", "r²SCAN+rVV10 relaxations of forms, paths and saddles in the DFT code, 5 runs (107 to 108 atoms): 208 to 433 s each on 8 vCPUs (AMD EPYC 9755)."]}